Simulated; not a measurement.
{"formula": "EuPtSn", "space_group": "Pnma", "property": "Mössbauer parameters", "of": {"nucleus": "151Eu"}, "method": {"name": "r²SCAN", "program": "dft", "known_error": "In our tests its isomer shifts missed 26 measured ones by 1.3 mm/s on average, of a range of 14."}, "notes": ["The parameters are for atoms at rest. Velocities are for the γ ray of 21.54 keV. The coupling is eQVzz, for the ground level's tabulated quadrupole moment Q of +903 mb (Stone, IAEA, INDC(NDS)-0833, 2021).", "The isomer shift is against EuF₃, from the density at the nucleus by a straight line that is fitted to the measured shifts of 26 sites. It spreads the shifts of Eu(II) about half as widely again as they are measured. For Eu(III) it has held only in oxides and a fluoride. Beside Cl and Br, r²SCAN left that ion partly divalent, and its shift 4 mm/s too low. We haven't compared this nucleus's calculated couplings with measured ones.", "Spin–orbit coupling is left out, which can move the gradients at and beside Eu, Pt and Sn. In our tests it moved some heavy elements' by next to nothing, and Bi's in Bi₂Se₃ by over half.", "The gradients are those of the magnetic state, whose order, uneven filling of the orbitals or slight distortion can give a site a gradient or an asymmetry that the structure's symmetry forbids.", "In a metal, Eu that is really trivalent or of intermediate valence can come out too nearly divalent, with a shift that is several mm/s too low.", "The remaining notes are on the crystal's structure and ground state.", "r²SCAN puts Eu's filled 4f levels too high, which narrows the gap of a compound of divalent Eu or closes it, and its volume can be 5% too small.", "r²SCAN can choose the wrong magnetic order in a metal."], "caution": "The crystal's structure or ground state is in some doubt; see the notes after the results.", "values": {"sites": {"Eu": {"isomer_shift_mm_per_s": -7.5, "quadrupole_coupling_mm_per_s": 7.99, "Vzz_1e21_V_per_m2": 6.35, "asymmetry": 0.27, "Vzz_axis": "along c"}}}, "structure": {"cell": {"a": 7.507, "b": 4.686, "c": 7.962}, "sites": [["Eu", "4c", 0.019, 0.25, 0.1894], ["Pt", "4c", 0.2941, 0.25, 0.9014], ["Sn", "4c", 0.1695, 0.25, 0.5788]], "relaxed_in": "r²SCAN", "starting_structure": "a calculated one from the Materials Project"}, "ground_state": {"method": "r²SCAN", "program": "dft", "energy_above_hull_meV_per_atom": 0, "magnetic_order": "antiferromagnetic"}, "notes_on_the_results": {"notes": ["No hyperfine field is given, since in our tests at Eu and Gd its contact part was 3 to 8 times the whole measured field.", "The remaining notes are on the crystal's structure and ground state.", "Learned potentials relaxed some other structures of this formula and put them higher, and DFT didn't calculate them, so one may still be lower.", "Spin–orbit coupling takes the ground state's density of states at the Fermi level from 0.69 to 1.12 per eV per atom. So large a change may come from a sharp peak, and is then unreliable."]}, "run_times": {"this_property": ["r²SCAN single point with electric field gradients, 2 runs (24 atoms, spin-polarised): 1.9 min (160 k-points) and 13 min (360 k-points) on 16 vCPUs (AMD EPYC)."]}}